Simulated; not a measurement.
{"pair": "C–Tc", "atomic_numbers": [6, 43], "series": ["Short-range repulsion between C and another atom", "Short-range repulsion between Tc and another atom"], "about": "The energy of two neutral atoms as they're pushed together, over that of the separate atoms in the same method. It sets how an ion scatters and slows in plasma etching, sputtering and implantation. Each value is that of the lowest electronic state found with the nuclei at rest. A real collision can be too fast to stay in that state, and can eject electrons, and in a solid the neighbours change the last few eV.", "method": "All-electron calculations in PySCF, spin-unrestricted, with scalar relativity (spin-free X2C), Gaussian nuclei, density fitting and no spin–orbit coupling. The basis is Dyall's uncontracted all-electron triple-zeta one, to which we added even-tempered diffuse functions, and d and f functions in its gaps. It has no counterpoise correction. Of the functionals, r²SCAN is the main one, and only ωB97M-V has a term for dispersion.", "search": "At each distance r²SCAN searched the spins and the numbers of filled σ, π, δ and φ orbitals, in the like double-zeta basis, with real orbitals and the symmetry C2v. It moved one electron at a time, tried the neighbouring distances' configurations and orbitals, and tried opposite spins on the two atoms. The other methods ranked up to twelve of its configurations within 2 eV of its lowest, in that basis. Its own lowest few and each of theirs were then run in the triple-zeta basis, where each method gives its lowest. They all start from r²SCAN's orbitals, so they can miss a state that it puts higher or lacks, as where Hartree–Fock would part the two spins further, or slide into another of the same symmetry. No solution's stability was tested, so one may be a saddle point, and too high. For each free atom, up to eight within 2 eV were run in every method. A d-block atom was also run from every high-spin filling of its s and d orbitals, and of their hybrids. Under about 100 eV, Hartree–Fock then made a like search of its own for the pair, and gives the lower of its two results. MP2 and CCSD(T) weren't run on that search's states. Since r²SCAN doesn't keep Tc's d⁵s², every method, with MP2 and CCSD(T), was also run under about 15 eV from the free atoms' Hartree–Fock orbitals, with Tc in that state and any spins opposed, and gives its lowest result.", "correlated_methods": "CCSD(T) is unrestricted MP2 in the triple-zeta basis, plus the difference between CCSD(T) and MP2 in the double-zeta one, without its highest empty orbitals. For the pair it's the lowest over the configurations that are lowest in r²SCAN, ωB97M-V or MP2. A run with an amplitude over 0.6 has broken down, and isn't counted, for the pair or for an atom. CCSD(T) also needs the same Hartree–Fock determinant in both bases. So under 100 eV it isn't given where a jump in the difference between their MP2 correlation energies suggests otherwise, as at about 0.2% of points. MP2 and CCSD(T) correlate the outer 19 of the 49 electrons, and are given only at distances where a gap still lies between those and the rest. In MP2 tests of four heavy pairs that freeze shallow shells, that raised the repulsion by up to 4% at 20 to 110 eV, and by up to 16% at a few eV.", "formulas": "ZBL, Kr–C and Molière aren't calculations of this pair. They're the general screened Coulomb formulas that simulators of sputtering and implantation use, with the last two on Firsov's screening length, as in SDTrimSP's manual (Mutzke et al., report IPP 2019-02).", "numerical_checks": "A sample of 89 pairs was searched again, about twice as widely. Atoms with open d shells are the hardest to search, and there is one such atom in 39 of those pairs, and two in 14. Of the sample's 1845 distances, the second search was over 0.05 eV lower at 5 (at worst by 0.08 eV, for Mg–La at 2.2 Å, or 4% of its energy of 2.11 eV), and the first at 4 (at worst by 0.12 eV, for Br–Zr at 2 Å, or 7.1% of its energy of -1.67 eV). At 24 test geometries of 12 pairs, a much finer grid, exact integrals on the same density, and dropping fewer nearly dependent functions each moved r²SCAN's repulsion by at most 0.004 eV, and at most 0.7%.", "lab_check": "This sort of pair hasn't been checked against measurements, which we have only for pairs of noble gases. Pairs of noble gases missed our check against 26 curves of 14 pairs, which were fitted to the scattering of fast beams between 1954 and 1974, and mostly come from one review (Leonas, Sov. Phys. Usp. 15, 266 (1973)). At the middles of those curves, from 0.4 to 78 eV, r²SCAN's closest approach is off by a mean 5.4% (the mark was 5%, the signed mean is +3.7% and the worst 13%), CCSD(T)'s by 5.4% and the ZBL formula's by 9.7%. In its changes between pairs, of a mean 0.61 Å, r²SCAN is off by 21% (the mark was a third), with the right sign in 219 of the 222 over 0.1 Å.", "doubts": ["Some of these results are doubtful; see the notes after them."], "free_atoms_in_r²SCAN": {"C": {"spin": 2, "highest_filled_level_eV": -6.57}, "Tc": {"spin": 5, "highest_filled_level_eV": -3.62}}, "energies_eV": [{"distance_Å": 0.15, "r²SCAN": 8533.4, "LDA": 8525.3, "PBE0": 8531.6, "ωB97M-V": 8533.3, "Hartree–Fock": 8538.1, "MP2": 8533.9, "CCSD(T)": 8535.2, "ZBL": 8742.6, "Kr–C": 8653.9, "Molière": 8302.0}, {"distance_Å": 0.2, "r²SCAN": 5020.2, "LDA": 5011.4, "PBE0": 5018.8, "ωB97M-V": 5020.6, "Hartree–Fock": 5027.5, "MP2": 5022.4, "CCSD(T)": 5023.8, "ZBL": 5044.1, "Kr–C": 5015.1, "Molière": 4846.8}, {"distance_Å": 0.25, "r²SCAN": 3215.2, "LDA": 3206.9, "PBE0": 3214.8, "ωB97M-V": 3216.3, "Hartree–Fock": 3226.3, "MP2": 3220.1, "CCSD(T)": 3221.7, "ZBL": 3159.5, "Kr–C": 3169.7, "Molière": 3112.1}, {"distance_Å": 0.3, "r²SCAN": 2119.3, "LDA": 2112.4, "PBE0": 2118.7, "ωB97M-V": 2119.8, "Hartree–Fock": 2127.4, "MP2": 2122.1, "CCSD(T)": 2123.5, "ZBL": 2091.3, "Kr–C": 2118.9, "Molière": 2131.6}, {"distance_Å": 0.35, "r²SCAN": 1439.9, "LDA": 1433.9, "PBE0": 1439.3, "ωB97M-V": 1440.2, "Hartree–Fock": 1446.6, "MP2": 1441.6, "CCSD(T)": 1442.9, "ZBL": 1441.7, "Kr–C": 1473.5, "Molière": 1528.5}, {"distance_Å": 0.4, "r²SCAN": 1009.5, "LDA": 1004.0, "PBE0": 1009.0, "ωB97M-V": 1009.8, "Hartree–Fock": 1015.4, "MP2": 1010.8, "CCSD(T)": 1011.9, "ZBL": 1025.9, "Kr–C": 1055.5, "Molière": 1133.1}, {"distance_Å": 0.45, "r²SCAN": 729.0, "LDA": 724.0, "PBE0": 728.6, "ωB97M-V": 729.4, "Hartree–Fock": 734.5, "MP2": 730.1, "CCSD(T)": 731.2, "ZBL": 749.0, "Kr–C": 774.1, "Molière": 860.9}, {"distance_Å": 0.5, "r²SCAN": 539.8, "LDA": 534.9, "PBE0": 539.3, "ωB97M-V": 540.1, "Hartree–Fock": 545.0, "MP2": 540.8, "CCSD(T)": 541.8, "ZBL": 558.6, "Kr–C": 578.9, "Molière": 666.3}, {"distance_Å": 0.6, "r²SCAN": 308.3, "LDA": 303.8, "PBE0": 307.7, "ωB97M-V": 308.4, "Hartree–Fock": 313.1, "MP2": 309.2, "CCSD(T)": 310.1, "ZBL": 326.7, "Kr–C": 339.1, "Molière": 415.1}, {"distance_Å": 0.7, "r²SCAN": 177.4, "LDA": 173.3, "PBE0": 176.7, "ωB97M-V": 177.2, "Hartree–Fock": 181.8, "MP2": 178.0, "CCSD(T)": 178.8, "ZBL": 201.2, "Kr–C": 208.7, "Molière": 268.1}, {"distance_Å": 0.8, "r²SCAN": 100.6, "LDA": 97.08, "PBE0": 100.0, "ωB97M-V": 100.3, "Hartree–Fock": 104.7, "MP2": 100.8, "CCSD(T)": 101.9, "ZBL": 128.8, "Kr–C": 133.5, "Molière": 177.3}, {"distance_Å": 0.9, "r²SCAN": 54.52, "LDA": 51.84, "PBE0": 54.15, "ωB97M-V": 54.27, "Hartree–Fock": 58.99, "MP2": 54.62, "CCSD(T)": 55.63, "ZBL": 84.87, "Kr–C": 87.91, "Molière": 119.3}, {"distance_Å": 1.0, "r²SCAN": 28.0, "LDA": 25.55, "PBE0": 27.64, "ωB97M-V": 27.67, "Hartree–Fock": 32.15, "MP2": 27.93, "CCSD(T)": 28.95, "ZBL": 57.28, "Kr–C": 59.27, "Molière": 81.35}, {"distance_Å": 1.1, "r²SCAN": 12.79, "LDA": 10.49, "PBE0": 12.47, "ωB97M-V": 12.45, "Hartree–Fock": 16.81, "MP2": 12.57, "CCSD(T)": 13.62, "ZBL": 39.43, "Kr–C": 40.7, "Molière": 56.04}, {"distance_Å": 1.2, "r²SCAN": 3.986, "LDA": 1.779, "PBE0": 3.749, "ωB97M-V": 3.702, "Hartree–Fock": 8.085, "MP2": 3.652, "CCSD(T)": 4.758, "ZBL": 27.6, "Kr–C": 28.37, "Molière": 38.93}, {"distance_Å": 1.3, "r²SCAN": -1.133, "LDA": -3.23, "PBE0": -1.324, "ωB97M-V": -1.256, "Hartree–Fock": 3.201, "MP2": -1.544, "CCSD(T)": -0.445, "ZBL": 19.62, "Kr–C": 20.0, "Molière": 27.23}, {"distance_Å": 1.4, "r²SCAN": -4.082, "LDA": -6.107, "PBE0": -4.174, "ωB97M-V": -3.914, "Hartree–Fock": 0.601, "MP2": -4.479, "CCSD(T)": -3.436, "ZBL": 14.14, "Kr–C": 14.23, "Molière": 19.16}], "closest_approach": {"about": "The turning point of a head-on collision with that energy in the centre-of-mass frame, by interpolating each method's energies.", "values": [{"energy_eV": 1, "distance_Å": {"r²SCAN": 1.252, "LDA": 1.212, "PBE0": 1.247, "ωB97M-V": 1.247, "Hartree–Fock": 1.374, "MP2": 1.244, "CCSD(T)": 1.266, "ZBL": 2.37, "Kr–C": 2.242, "Molière": 2.288}, "formulas'_errors_in_%_of_r²SCAN's_distance": {"ZBL": 89.3, "Kr–C": 79.1, "Molière": 82.8}, "of_the_methods_but_Hartree–Fock": {"spread_in_%_of_r²SCAN's_distance": 4.3, "against_ZBL": "all stop the atoms closer together"}}, {"energy_eV": 3, "distance_Å": {"r²SCAN": 1.216, "LDA": 1.182, "PBE0": 1.212, "ωB97M-V": 1.211, "Hartree–Fock": 1.305, "MP2": 1.21, "CCSD(T)": 1.228, "ZBL": 1.931, "Kr–C": 1.883, "Molière": 1.95}, "formulas'_errors_in_%_of_r²SCAN's_distance": {"ZBL": 58.8, "Kr–C": 54.9, "Molière": 60.4}, "of_the_methods_but_Hartree–Fock": {"spread_in_%_of_r²SCAN's_distance": 3.8, "against_ZBL": "all stop the atoms closer together"}}, {"energy_eV": 10, "distance_Å": {"r²SCAN": 1.126, "LDA": 1.104, "PBE0": 1.123, "ωB97M-V": 1.123, "Hartree–Fock": 1.173, "MP2": 1.124, "CCSD(T)": 1.135, "ZBL": 1.51, "Kr–C": 1.506, "Molière": 1.589}, "formulas'_errors_in_%_of_r²SCAN's_distance": {"ZBL": 34.1, "Kr–C": 33.7, "Molière": 41.1}, "of_the_methods_but_Hartree–Fock": {"spread_in_%_of_r²SCAN's_distance": 2.7, "against_ZBL": "all stop the atoms closer together"}}, {"energy_eV": 30, "distance_Å": {"r²SCAN": 0.99, "LDA": 0.979, "PBE0": 0.988, "ωB97M-V": 0.989, "Hartree–Fock": 1.011, "MP2": 0.99, "CCSD(T)": 0.995, "ZBL": 1.176, "Kr–C": 1.184, "Molière": 1.273}, "formulas'_errors_in_%_of_r²SCAN's_distance": {"ZBL": 18.8, "Kr–C": 19.6, "Molière": 28.5}, "of_the_methods_but_Hartree–Fock": {"spread_in_%_of_r²SCAN's_distance": 1.6, "against_ZBL": "all stop the atoms closer together"}}, {"energy_eV": 100, "distance_Å": {"r²SCAN": 0.801, "LDA": 0.795, "PBE0": 0.8, "ωB97M-V": 0.801, "Hartree–Fock": 0.808, "MP2": 0.801, "CCSD(T)": 0.803, "ZBL": 0.86, "Kr–C": 0.868, "Molière": 0.946}, "formulas'_errors_in_%_of_r²SCAN's_distance": {"ZBL": 7.4, "Kr–C": 8.4, "Molière": 18.1}, "of_the_methods_but_Hartree–Fock": {"spread_in_%_of_r²SCAN's_distance": 1.0, "against_ZBL": "all stop the atoms closer together"}}, {"energy_eV": 300, "distance_Å": {"r²SCAN": 0.605, "LDA": 0.602, "PBE0": 0.605, "ωB97M-V": 0.605, "Hartree–Fock": 0.608, "MP2": 0.605, "CCSD(T)": 0.606, "ZBL": 0.617, "Kr–C": 0.624, "Molière": 0.674}, "formulas'_errors_in_%_of_r²SCAN's_distance": {"ZBL": 2.0, "Kr–C": 3.2, "Molière": 11.4}, "of_the_methods_but_Hartree–Fock": {"spread_in_%_of_r²SCAN's_distance": 0.6, "against_ZBL": "all stop the atoms closer together"}}, {"energy_eV": 1000, "distance_Å": {"r²SCAN": 0.4014, "LDA": 0.4006, "PBE0": 0.4013, "ωB97M-V": 0.4014, "Hartree–Fock": 0.4023, "MP2": 0.4016, "CCSD(T)": 0.4018, "ZBL": 0.4039, "Kr–C": 0.4085, "Molière": 0.4223}, "formulas'_errors_in_%_of_r²SCAN's_distance": {"ZBL": 0.6, "Kr–C": 1.8, "Molière": 5.2}, "of_the_methods_but_Hartree–Fock": {"spread_in_%_of_r²SCAN's_distance": 0.3, "against_ZBL": "all stop the atoms closer together"}}, {"energy_eV": 3000, "distance_Å": {"r²SCAN": 0.2581, "LDA": 0.2578, "PBE0": 0.2581, "ωB97M-V": 0.2582, "Hartree–Fock": 0.2585, "MP2": 0.2583, "CCSD(T)": 0.2584, "ZBL": 0.256, "Kr–C": 0.2565, "Molière": 0.2545}, "formulas'_errors_in_%_of_r²SCAN's_distance": {"ZBL": -0.8, "Kr–C": -0.6, "Molière": -1.4}, "of_the_methods_but_Hartree–Fock": {"spread_in_%_of_r²SCAN's_distance": 0.2, "against_ZBL": "all stop the atoms farther apart"}}]}, "momentum_transfer_cross_section": {"about": "The classical scattering integral of 1 − cos θ over the impact area, at that energy in the centre-of-mass frame, by our own quadrature. A calculated curve counts only where it's positive, so the pair's attraction is left out. The nuclear stopping is the energy that the moving atom loses to one at rest, integrated over the impact area, and so is that area times half its loss in a head-on collision. It's for the elements' mean masses, and leaves out electronic stopping.", "values": [{"energy_eV": 100, "area_Å²": {"r²SCAN": 2.35, "LDA": 2.31, "PBE0": 2.34, "ωB97M-V": 2.34, "MP2": 2.35, "CCSD(T)": 2.36, "ZBL": 2.84, "Kr–C": 2.9, "Molière": 3.42}, "formulas'_errors_in_%_of_r²SCAN's_area": {"ZBL": 21.0, "Kr–C": 23.5, "Molière": 45.6}, "nuclear_stopping": {"C on Tc": {"energy_in_the_laboratory_eV": 112, "eV_Å²": {"r²SCAN": 51.3, "ZBL": 62.1}}, "Tc on C": {"energy_in_the_laboratory_eV": 915, "eV_Å²": {"r²SCAN": 418.0, "ZBL": 506.0}}}}, {"energy_eV": 300, "area_Å²": {"r²SCAN": 1.43, "LDA": 1.42, "PBE0": 1.43, "ωB97M-V": 1.43, "MP2": 1.44, "CCSD(T)": 1.44, "ZBL": 1.52, "Kr–C": 1.56, "Molière": 1.84}, "formulas'_errors_in_%_of_r²SCAN's_area": {"ZBL": 6.2, "Kr–C": 8.7, "Molière": 28.5}, "nuclear_stopping": {"C on Tc": {"energy_in_the_laboratory_eV": 337, "eV_Å²": {"r²SCAN": 93.9, "ZBL": 99.8}}, "Tc on C": {"energy_in_the_laboratory_eV": 2745, "eV_Å²": {"r²SCAN": 766.0, "ZBL": 813.0}}}}, {"energy_eV": 1000, "area_Å²": {"r²SCAN": 0.68, "LDA": 0.677, "PBE0": 0.68, "ωB97M-V": 0.681, "MP2": 0.681, "CCSD(T)": 0.682, "ZBL": 0.689, "Kr–C": 0.706, "Molière": 0.789}, "formulas'_errors_in_%_of_r²SCAN's_area": {"ZBL": 1.2, "Kr–C": 3.8, "Molière": 16.0}, "nuclear_stopping": {"C on Tc": {"energy_in_the_laboratory_eV": 1123, "eV_Å²": {"r²SCAN": 149.0, "ZBL": 150.0}}, "Tc on C": {"energy_in_the_laboratory_eV": 9151, "eV_Å²": {"r²SCAN": 1210.0, "ZBL": 1230.0}}}}, {"energy_eV": 3000, "area_Å²": {"r²SCAN": 0.299, "LDA": 0.298, "PBE0": 0.299, "ωB97M-V": 0.299, "MP2": 0.3, "CCSD(T)": 0.3, "ZBL": 0.296, "Kr–C": 0.301, "Molière": 0.309}, "formulas'_errors_in_%_of_r²SCAN's_area": {"ZBL": -1.0, "Kr–C": 0.5, "Molière": 3.3}, "nuclear_stopping": {"C on Tc": {"energy_in_the_laboratory_eV": 3368, "eV_Å²": {"r²SCAN": 196.0, "ZBL": 194.0}}, "Tc on C": {"energy_in_the_laboratory_eV": 27454, "eV_Å²": {"r²SCAN": 1600.0, "ZBL": 1580.0}}}}]}, "electronic_states": {"about": "In r²SCAN. The screening is the energy as a share of the bare nuclei's repulsion. The spin is the excess of electrons with one spin over those with the other, or 2S. Where S² is well over S(S + 1), the determinant mixes several spin states, and its spin needn't be the true ground state's. Other methods' spins are given where their lowest configuration's differs. A dipole is positive if the second atom's end is. The next configuration's energy is over the lowest's, and is given only where one that was run lies within 1 eV. It has to differ in its numbers of σ, π, δ or φ electrons, or of doubly filled orbitals.", "values": [{"distance_Å": 0.15, "screening": 0.345, "electrons": "21 σ, 20 π, 8 δ", "spin": 1, "S²": 0.75, "highest_filled_level_eV": -3.06, "dipole_D": -0.98, "next_configuration_eV": 0.6, "starts_tried": 5}, {"distance_Å": 0.2, "screening": 0.27, "electrons": "21 σ, 20 π, 8 δ", "spin": 1, "S²": 0.75, "highest_filled_level_eV": -3.12, "dipole_D": -0.84, "next_configuration_eV": 0.79, "starts_tried": 6}, {"distance_Å": 0.25, "screening": 0.216, "electrons": "21 σ, 20 π, 8 δ", "spin": 1, "S²": 0.75, "highest_filled_level_eV": -4.34, "dipole_D": 0.9, "starts_tried": 6}, {"distance_Å": 0.3, "screening": 0.171, "electrons": "21 σ, 20 π, 8 δ", "spin": 1, "S²": 0.75, "highest_filled_level_eV": -4.27, "dipole_D": 0.75, "starts_tried": 8}, {"distance_Å": 0.35, "screening": 0.136, "electrons": "21 σ, 20 π, 8 δ", "spin": 1, "S²": 0.75, "highest_filled_level_eV": -3.91, "dipole_D": 0.4, "starts_tried": 8}, {"distance_Å": 0.4, "screening": 0.109, "electrons": "21 σ, 20 π, 8 δ", "spin": 1, "S²": 0.75, "highest_filled_level_eV": -3.65, "dipole_D": -0.19, "starts_tried": 8}, {"distance_Å": 0.45, "screening": 0.0883, "electrons": "21 σ, 20 π, 8 δ", "spin": 1, "S²": 0.75, "highest_filled_level_eV": -3.49, "dipole_D": -0.72, "starts_tried": 8}, {"distance_Å": 0.5, "screening": 0.0726, "electrons": "21 σ, 20 π, 8 δ", "spin": 1, "S²": 0.75, "highest_filled_level_eV": -3.42, "dipole_D": -1.12, "starts_tried": 8}, {"distance_Å": 0.6, "screening": 0.0498, "electrons": "21 σ, 20 π, 8 δ", "spin": 1, "S²": 0.75, "highest_filled_level_eV": -3.43, "dipole_D": -1.57, "starts_tried": 9}, {"distance_Å": 0.7, "screening": 0.0334, "electrons": "21 σ, 20 π, 8 δ", "spin": 1, "S²": 0.75, "highest_filled_level_eV": -3.52, "dipole_D": -1.46, "starts_tried": 12}, {"distance_Å": 0.8, "screening": 0.0217, "electrons": "21 σ, 20 π, 8 δ", "spin": 1, "S²": 0.75, "highest_filled_level_eV": -2.78, "dipole_D": 1.15, "spin_in_other_methods": {"Hartree–Fock": 3}, "next_configuration_eV": 0.28, "starts_tried": 18}, {"distance_Å": 0.9, "screening": 0.0132, "electrons": "22 σ, 20 π, 7 δ", "spin": 1, "S²": 0.77, "highest_filled_level_eV": -3.19, "dipole_D": 1.84, "starts_tried": 16}, {"distance_Å": 1.0, "screening": 0.00754, "electrons": "22 σ, 20 π, 7 δ", "spin": 1, "S²": 0.76, "highest_filled_level_eV": -2.99, "dipole_D": 2.45, "spin_in_other_methods": {"Hartree–Fock": 3}, "next_configuration_eV": 0.73, "starts_tried": 19}, {"distance_Å": 1.1, "screening": 0.00379, "electrons": "22 σ, 20 π, 7 δ", "spin": 1, "S²": 0.95, "highest_filled_level_eV": -3.29, "dipole_D": 2.63, "spin_in_other_methods": {"Hartree–Fock": 3}, "next_configuration_eV": 0.38, "starts_tried": 17}, {"distance_Å": 1.2, "screening": 0.00129, "electrons": "22 σ, 20 π, 7 δ", "spin": 1, "S²": 1.15, "highest_filled_level_eV": -3.66, "dipole_D": 2.79, "spin_in_other_methods": {"Hartree–Fock": 3}, "next_configuration_eV": 0.14, "starts_tried": 36}, {"distance_Å": 1.3, "screening": -0.000397, "electrons": "23 σ, 20 π, 6 δ", "spin": 3, "S²": 3.77, "highest_filled_level_eV": -4.45, "dipole_D": 1.05, "spin_in_other_methods": {"LDA": 1, "ωB97M-V": 1, "MP2": 1}, "next_configuration_eV": 0.04, "starts_tried": 38}, {"distance_Å": 1.4, "screening": -0.00154, "electrons": "23 σ, 20 π, 6 δ", "spin": 3, "S²": 3.78, "highest_filled_level_eV": -4.67, "dipole_D": 1.63, "spin_in_other_methods": {"ωB97M-V": 1, "MP2": 1}, "next_configuration_eV": 0.18, "starts_tried": 34}]}, "convergence_with_the_basis": [{"distance_Å": 0.25, "r²SCAN_eV": {"double_zeta": 3224.0, "triple_zeta": 3215.2, "quadruple_zeta": 3214.3}, "triple_over_quadruple_in_%": 0.0}, {"distance_Å": 0.6, "r²SCAN_eV": {"double_zeta": 311.3, "triple_zeta": 308.3, "quadruple_zeta": 307.7}, "triple_over_quadruple_in_%": 0.2}, {"distance_Å": 1.0, "r²SCAN_eV": {"double_zeta": 29.03, "triple_zeta": 28.0, "quadruple_zeta": 27.81}, "triple_over_quadruple_in_%": 0.7}, {"distance_Å": 1.2, "r²SCAN_eV": {"double_zeta": 4.544, "triple_zeta": 3.986, "quadruple_zeta": 3.901}, "triple_over_quadruple_in_%": 2.2}], "against_VASP": {"about": "How close VASP's PAW files can come. These are other runs than those above: r²SCAN without spin and with Fermi smearing of 0.3 eV, for the pair and its atoms, so that both codes treat spin and occupations alike. The values are free energies. VASP had its PBE-made files, a cubic box of 11 Å and the stated cutoff. Its error is against PySCF with all electrons, and includes those of its frozen cores, its overlapping spheres, its cutoff and its box, and that of PySCF's basis. The box's reached 3.5% in tests with Cs, at 3 eV. VASP's error is given as a percentage only where the all-electron repulsion is over 3 eV. A null is a run that didn't converge or finish, as VASP's may not where its spheres overlap far.", "values": [{"distance_Å": 0.7, "all_electrons_eV": 173.7, "VASP_eV": {"C and Tc at 400 eV": 102.2, "C and Tc_pv at 400 eV": 179.7, "C_h_GW and Tc_sv_GW at 900 eV": 161.7}, "error_in_%": {"C and Tc at 400 eV": -41.1, "C and Tc_pv at 400 eV": 3.5, "C_h_GW and Tc_sv_GW at 900 eV": -6.9}}, {"distance_Å": 0.8, "all_electrons_eV": 96.87, "VASP_eV": {"C and Tc at 400 eV": 62.4, "C and Tc_pv at 400 eV": 105.9, "C_h_GW and Tc_sv_GW at 900 eV": 90.97}, "error_in_%": {"C and Tc at 400 eV": -35.6, "C and Tc_pv at 400 eV": 9.3, "C_h_GW and Tc_sv_GW at 900 eV": -6.1}}, {"distance_Å": 0.9, "all_electrons_eV": 50.91, "VASP_eV": {"C and Tc at 400 eV": 36.01, "C and Tc_pv at 400 eV": 59.2, "C_h_GW and Tc_sv_GW at 900 eV": 49.09}, "error_in_%": {"C and Tc at 400 eV": -29.3, "C and Tc_pv at 400 eV": 16.3, "C_h_GW and Tc_sv_GW at 900 eV": -3.6}}, {"distance_Å": 1.0, "all_electrons_eV": 24.36, "VASP_eV": {"C and Tc at 400 eV": 18.84, "C and Tc_pv at 400 eV": 30.55, "C_h_GW and Tc_sv_GW at 900 eV": 24.07}, "error_in_%": {"C and Tc at 400 eV": -22.7, "C and Tc_pv at 400 eV": 25.4, "C_h_GW and Tc_sv_GW at 900 eV": -1.2}}, {"distance_Å": 1.1, "all_electrons_eV": 9.137, "VASP_eV": {"C and Tc at 400 eV": 7.689, "C and Tc_pv at 400 eV": 13.15, "C_h_GW and Tc_sv_GW at 900 eV": 9.142}, "error_in_%": {"C and Tc at 400 eV": -15.9, "C and Tc_pv at 400 eV": 43.9, "C_h_GW and Tc_sv_GW at 900 eV": 0.0}}, {"distance_Å": 1.2, "all_electrons_eV": 0.348, "VASP_eV": {"C and Tc at 400 eV": 0.357, "C and Tc_pv at 400 eV": 2.58, "C_h_GW and Tc_sv_GW at 900 eV": 0.359}}, {"distance_Å": 1.3, "all_electrons_eV": -4.689, "VASP_eV": {"C and Tc at 400 eV": -4.394, "C and Tc_pv at 400 eV": -3.672, "C_h_GW and Tc_sv_GW at 900 eV": -4.692}}, {"distance_Å": 1.4, "all_electrons_eV": -7.45, "VASP_eV": {"C and Tc at 400 eV": -7.228, "C and Tc_pv at 400 eV": -7.088, "C_h_GW and Tc_sv_GW at 900 eV": -7.455}}, {"distance_Å": 1.5, "all_electrons_eV": -8.783, "VASP_eV": {"C and Tc at 400 eV": -8.653, "C and Tc_pv at 400 eV": -8.695, "C_h_GW and Tc_sv_GW at 900 eV": -8.783}}, {"distance_Å": 1.6, "all_electrons_eV": -9.208, "VASP_eV": {"C and Tc at 400 eV": -9.127, "C and Tc_pv at 400 eV": -9.205, "C_h_GW and Tc_sv_GW at 900 eV": -9.202}}, {"distance_Å": 1.8, "all_electrons_eV": -8.58, "VASP_eV": {"C and Tc at 400 eV": -8.536, "C and Tc_pv at 400 eV": -8.59, "C_h_GW and Tc_sv_GW at 900 eV": -8.566}}]}, "notes_on_the_results": {"doubts": ["r²SCAN's lowest free Tc atom has a hybrid of s and dz², where Hartree–Fock's and CCSD(T)'s is d⁵s². So their curves end in unlike atoms, and r²SCAN's last few eV are less sure, as are the formulas' errors against them."]}, "run_times": ["a free atom's levels in PySCF, in r²SCAN and then Hartree–Fock, to choose its frozen core, 2 runs (1 atoms): 2 to 6 s each on 16 vCPUs (AMD EPYC).", "all-electron runs of a free atom in PySCF: a search of its configurations in r²SCAN, and then LDA, PBE0, ωB97M-V, Hartree–Fock, MP2 and CCSD(T), 2 runs (1 atoms): 6 to 128 s each on 16 vCPUs (AMD EPYC).", "all-electron runs of the pair at each distance in PySCF: a search of its configurations in r²SCAN, and then LDA, PBE0, ωB97M-V, Hartree–Fock, MP2 and CCSD(T) (2 atoms): 1,391 s on 32 vCPUs (Intel Xeon).", "a search of the pair's configurations, in all-electron Hartree–Fock in PySCF (2 atoms): 243 s on 16 vCPUs (AMD EPYC).", "all-electron runs of a free atom in PySCF, from each high-spin filling of its s and d orbitals: r²SCAN, LDA, PBE0, ωB97M-V, Hartree–Fock, MP2 and CCSD(T) (1 atoms): 650 s on 16 vCPUs (Intel Xeon).", "all-electron runs of the pair in PySCF, in each method, from its free atoms' Hartree–Fock orbitals (2 atoms): 237 s on 16 vCPUs (AMD EPYC).", "all-electron r²SCAN single points without spin in PySCF, of the pair and its atoms (2 atoms): 69 s on 16 vCPUs (AMD EPYC)."]}